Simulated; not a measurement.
{"formula": "NaLi2CoH6", "space_group": "P-3m1", "property": "refractive index and optical absorption", "method": {"name": "r²SCAN by independent particles, moved to HSE06's gap, without excitons, local fields, phonons or spin–orbit coupling", "program": "dft"}, "notes": ["The onsets share the error of HSE06's gap. In our tests on eight compounds of Cr, Fe, Co or Ni without moments, HSE06's gap was always wider than the measured one, by 0.5 to 2.3 eV, about as much as it lay above plain r²SCAN's.", "The remaining notes are on the crystal's structure and ground state.", "The gap in r²SCAN is typically 20 to 30% too narrow, by our tests."], "caution": "Some of these results are doubtful; see the notes after them.", "structure": {"cell": {"a": 4.63, "c": 5.579}, "sites": [["Na", "1a", 0, 0, 0], ["Li", "2d", "1/3", "2/3", 0.4391], ["Co", "1b", 0, 0, 0.5], ["H", "6i", 0.1541, 0.8459, 0.6611]], "relaxed_in": "r²SCAN", "starting_structure": "a calculated one from the Alexandria database"}, "values": {"refractive_index_at_long_wavelengths": 1.69, "electronic_permittivity": 2.85, "refractive_index_at_589_nm": 1.72, "refractive_index_at_589_nm_by_polarisation": {"across c": 1.74, "along c": 1.68}, "birefringence_at_long_wavelengths": 0.054, "birefringence_at_589_nm": 0.061, "abbe_number": 31, "onset_of_direct_absorption_at_1_per_μm_eV": 4.71, "onset_above_band_gap_eV": 0.54, "onset_of_direct_absorption_at_10_per_μm_eV": 6.44, "direct_absorption_at_589_nm_per_μm": 0, "efficiency_of_an_ideal_solar_cell_0.5_μm_thick_by_direct_absorption_percent": 0.0}, "ground_state": {"method": "r²SCAN", "program": "dft", "energy_above_hull_meV_per_atom": 34, "magnetic_order": "none"}, "notes_on_the_results": {"notes": ["The shift to HSE06's gap, of 1.88 eV, is probably set by d or f levels. It would then be false for the other transitions, and this spectrum far from the real one.", "Every transition is moved up by 1.88 eV, which makes the least direct gap 4.32 eV, as in HSE06. The band gap in HSE06 is 4.17 eV, and without phonons nothing is absorbed between the two.", "The transition across r²SCAN's least direct gap, at L, is forbidden or nearly so: its Kane energy 2|p|²/m is under 0.01 eV. The first transition at that point whose mean Kane energy is 1 eV or more lies 2.14 eV higher.", "Direct absorption that is under 1 per μm, but can still matter in a thick piece, begins at the least direct gap of 4.32 eV.", "The polarisations' onsets lie close together: their spread, from where one reaches 1 per μm to where all do, is 0.02 eV.", "Up to 11 eV, the mean ε₂, smoothed by 0.1 eV, has peaks of 4.7 at 6.8 eV and 5.8 at 8.1 eV.", "If this gap lies between the filled and the empty d levels of Co, HSE06 may overstate it, since in pyrite it sets such levels over 1 eV farther apart than GW does (Zhang and Jiang, 2021, Front. Chem. 9, 747972). The onsets would then be too high, and the index too low."], "on_the_method": {"known_error": "In our test on pyrite, in which so large a shift was set by d levels, this method put the edge of absorption over 1 eV too high."}}, "run_times": {"this_property": ["HSE06 single point with band energies (10 atoms, 100 k-points, bands at 4 k-points): 12 s on 16 vCPUs (Intel Xeon).", "r²SCAN single point with independent-particle optics (10 atoms, 144 k-points, 50 bands, k·p interpolation between the k-points): 42 s on 4 vCPUs (Intel Xeon).", "r²SCAN single point with independent-particle optics (10 atoms, 144 k-points, 1 k-point for the optics, 19 empty bands): 12 s on 4 vCPUs (Intel Xeon).", "Together these used 6.8 vCPU-minutes."]}}